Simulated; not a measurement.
{"fragment": "P", "formula": "P", "face": "CoSi₂(110)", "about": "Part of a network of reactions for the thermal atomic layer deposition of CoSi2 on itself. The slab was cut from the crystal at rev-vdW-DF2's lattice (a = 5.349 Å), and is 7.6 Å thick, with its lowest 60% of atoms held and Co and Si outermost. In rev-vdW-DF2 its surface energy is 16% above that of the lowest face that was tried, (111), at chemical potentials midway between those of the film's equilibria with its two neighbouring solids. In rev-vdW-DF2's tests of this slab with Cl, CO and an adatom, a finer k-mesh than the energies' moved an energy of adsorption by up to 0.03 eV (1.8%), a wider cell (where the site was the same) by 0.02 eV (1.3%), and more held layers by 0.03 eV (1.8%), where the percentages are of those energies' mean size.", "method": "Plane-wave PAW DFT. rev-vdW-DF2 made the structures and vibrations, from starts that learned potentials proposed, and r²SCAN+rVV10, optB88-vdW and RPBE are single points on those structures. optB88-vdW is close kin to rev-vdW-DF2, so their agreement shows little, and RPBE has no dispersion, so it binds large fragments too weakly. A star marks what is adsorbed. Each fragment is alone in its cell on a clean face, where a film that grows is crowded and rough. Energies are electronic, with no zero-point energy unless they say so. The slab is Co30Si60, with its lowest 54 atoms held, in a cell of 1.21 nm² by 22.5 Å, with a dipole correction. Its k-mesh is 2×2 shifted for structures and 3×3 shifted for energies, which are extrapolated from a Gaussian smearing of 0.2 eV. Each energy had a search for lower electronic states. rev-vdW-DF2's also tested for a magnet, and the other methods have spin only where it found one. Free molecules and solids were relaxed in rev-vdW-DF2 too, in cells and meshes of their own, and each method has one cutoff for them and the slab. Atoms count as bonded within 1.22 times the sum of their covalent radii plus 0.1 Å, and hollows of different stacking aren't told apart. Wavenumbers are with the slab held still, so by the reduced mass the stretch of a bond to one of its atoms is too low, by up to about half where that atom is much the lighter.", "search": "The learned potential PET-MAD relaxed 32 starts, which were made by docking it at random sites. Another learned potential relaxed 48 more starts. DFT relaxed 2 of the proposed structures.", "known_errors": ["Against 9 binding energies of H, O and small molecules on Ru, Rh and Ir, derived from measurements, the mean absolute error was 0.33 eV (29% of the mean size) in rev-vdW-DF2, 0.49 (43%) in r²SCAN+rVV10, 0.33 (29%) in optB88-vdW and 0.29 (25%) in RPBE. In rev-vdW-DF2, all of them were too strong. RPBE's error is mostly that of NH₃ and two alkanes, which it binds too weakly or not at all. In rev-vdW-DF2, 7 differences between them of over 0.2 eV (0.61 on average) were 25% off, and 100% had the right sign. So rev-vdW-DF2 missed our pass mark (0.2 eV and 25%, with differences under 50% off and 85% right in sign). Trends between faces are barely tested. No measured case had a halogen, a precursor or a large ligand, or was on Mo or a compound.", "No measured case had B, Si, P, a bare cluster or a C–C scission, and the error in an energy of formation grows with each atom.", "A random 75 early fragments were searched again, about three times as hard and from another seed. In rev-vdW-DF2 that found a state over 0.1 eV lower (3% of a mean formation energy) in 6 of them, by at most 0.8 eV. The larger ones among them had had about 50 to 65 starts on PET-MAD, where later ones have 112."], "formation_energy_eV": {"reaction": "PH3(g) → P* + 1.5 H2(g)", "rev-vdW-DF2": -1.08, "r²SCAN+rVV10": -1.25, "optB88-vdW": -1.03, "RPBE": -0.84, "range": "0.41 eV, 39% of their mean size (0.22 eV without RPBE)", "signs": "agree"}, "in_rev-vdW-DF2": {"bonded": "P to 2 Co and 2 Si", "bonds_to_the_slab_Å": {"P1–Si(s)": [2.24, 2.24], "P1–Co(s)": [2.39, 2.39]}, "bader_charge_e": -0.78, "work_function_eV": {"clean": 5.09, "with_it": 5.07}, "d_band_centre_of_the_bonded_atoms_when_clean_eV": -1.17, "largest_move_of_a_slab_atom_Å": 0.26, "wavenumbers_cm-1": "169 252 344", "poses_and_their_eV_above_it_on_the_structures_mesh": [["P to 2 Co and 2 Si", 0.0], ["P to 1 Co and 2 Si", 0.38]], "structure_Å": "P1 0.00 0.00 1.59; Co(s) -0.61 1.72 0.05; Co(s) 0.61 -1.72 0.05; Si(s) 1.50 0.53 0.02; Si(s) -1.50 -0.53 0.02"}, "run_times": ["a search for a fragment's poses with the learned potential PET-MAD (91 atoms): 107 s on 16 vCPUs (AMD EPYC).", "relaxations with a learned potential, and not DFT (91 atoms): 6 s on one shared H100.", "rev-vdW-DF2 relaxation of a slab, 3 runs (90 to 91 atoms): 25 to 69 s each on 16 vCPUs (AMD EPYC).", "rev-vdW-DF2 single point on a slab, with a search for lower electronic states, 3 runs (90 to 91 atoms): 28 to 661 s each on 16 vCPUs (AMD EPYC, Intel Xeon).", "r²SCAN+rVV10 single point on a slab, with a search for lower electronic states, 2 runs (90 to 91 atoms): 110 to 234 s each on 16 vCPUs (AMD EPYC, Intel Xeon).", "optB88-vdW single point on a slab, with a search for lower electronic states, 2 runs (90 to 91 atoms): 46 to 100 s each on 16 vCPUs (Intel Xeon).", "RPBE single point on a slab, with a search for lower electronic states, 2 runs (90 to 91 atoms): 36 to 50 s each on 16 vCPUs (AMD EPYC, Intel Xeon).", "rev-vdW-DF2 force constants of an adsorbate by finite differences in the DFT code (91 atoms): 71 s on 16 vCPUs (AMD EPYC)."]}